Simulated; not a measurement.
{"formula": "Y4Ni2Zn3", "space_group": "P2/m", "property": "orbital make-up of the electronic states", "method": {"name": "r²SCAN, with Löwdin's projections of the states", "program": "our DFT code", "known_error": "In our tests on 61 crystals, our DFT code and VASP agreed within 0.05 eV on a centre and 1 point on a share nine times in ten, but another choice of orbitals often changes a share by 10 to 60% of itself, and typically moves a centre by 0.1 eV, or by 0.3 for an early metal's d and 0.7 for a metal's p."}, "notes": ["Our DFT code projects the states on free atoms' orbitals, made orthogonal by Löwdin's method, and our own script averages over energy, so counts and shares are approximate.", "A shell's centre is the mean energy of the middle 80% of its filled states, over all its element's atoms, and its marks are the means around their 10% and 90% points. Its count includes its share of the bonds, so a formally empty shell has one too.", "In our tests against measurement (in arXiv:1505.05245 and arXiv:2007.11150), r²SCAN put the d states of Zn and Cd 1.6 to 3.2 eV too high.", "Energies are from the Fermi level, and states are counted down to −12 eV, or −17 for Y 4d and Zn 3d. A shell may have gaps between its marks, so its centre is a mean and needn't be a level. Weight in a distant band can pull a mark far out, and the centre too.", "Densities of states are of both spins, and are converged to about 5%, except beside narrow peaks and in dips. Those at the Fermi level are averaged over about 0.1 eV, so beside a steep edge they take in its tail.", "The rest of the states lies in shells that aren't named, such as most elements' outer s, or in no orbital, as between the atoms. Most metals' empty p shells aren't projected on, so their neighbours' counts and shares take in part of that weight.", "The d shell of Y is wide enough to take in part of the neighbours' states, so its weight in the filled states and at the Fermi level can be too high."], "values": {"filled_shells": {"Y 4d": {"electrons_per_atom": 2.4, "centre_eV": -1.91, "lower_mark_eV": -4.5, "upper_mark_eV": -0.3}, "Ni 3d": {"electrons_per_atom": 8.9, "centre_eV": -2.03, "lower_mark_eV": -2.8, "upper_mark_eV": -1.1}, "Zn 3d": {"electrons_per_atom": 9.9, "centre_eV": -7.18, "lower_mark_eV": -7.3, "upper_mark_eV": -7.0}}, "states_at_the_fermi_level_per_eV_per_atom": 0.63, "mean_states_per_eV_per_atom_in_ranges_from_the_fermi_level": {"−1.5 to 0 eV": 0.73, "−0.3 to 0 eV": 0.6, "0 to 0.3 eV": 0.71, "0 to 1.5 eV": 0.66}, "shares_at_the_fermi_level_percent": {"Y 4d": 58, "Ni 3d": 12, "the rest": 30}, "states_at_the_fermi_level_per_eV_per_atom_of_its_element": {"Y 4d": 0.81, "Ni 3d": 0.35, "Zn 3d": 0.009}}, "structure": {"cell": {"a": 7.039, "b": 3.574, "c": 7.627, "beta": 105.55}, "sites": [["Y", "2m", 0.078, 0, 0.7191], ["Y", "2m", 0.3915, 0, 0.2064], ["Ni", "2n", 0.3405, 0.5, 0.8947], ["Zn", "1b", 0, 0.5, 0], ["Zn", "2n", 0.3075, 0.5, 0.5214]], "relaxed_in": "r²SCAN", "starting_structure": "a calculated one, made by putting other elements into a structure from the Materials Project or the Crystallography Open Database and relaxing it with the learned potential PET-OMat"}, "ground_state": {"method": "r²SCAN", "program": "our DFT code", "energy_above_hull_meV_per_atom": 28, "magnetic_order": "none"}, "notes_on_the_results": {"notes": ["Within 1.5 eV of the Fermi level the density of states, per eV and atom and averaged over about 0.1 eV, is highest (1.39) at the lower end of that range. Within 1.5 eV of the Fermi level it is lowest (0.45) at +1.05 eV."]}, "run_times": {"this_property": ["Our DFT code, r²SCAN single point with density of states (9 atoms, 300 k-points, 1,620-point k-mesh for the density of states): 43 s on 16 vCPUs (AMD EPYC)."]}}